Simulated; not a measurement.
{"formula": "Cs2NaTl3Cl6", "space_group": "C2/m", "property": "Bader charges", "method": {"name": "r²SCAN+rVV10, with Bader's analysis of the density", "program": "our DFT code", "known_error": "In our tests on over 100 crystals, our DFT code's and VASP's mean charges of an element differed by 0.01 e in the median, and by about 0.3 e at most, in perchlorates, where our DFT code's match a calculation with all the electrons."}, "notes": ["A Bader charge is not an oxidation state: in a salt it's usually smaller, and in an alloy it also counts how the atoms share the space.", "Our own script averages the atoms' charges, and gives any maximum of the density on a bond between two like atoms of a non-metal or metalloid to those atoms.", "The values leave out spin–orbit coupling.", "The remaining notes are on the crystal's structure and ground state.", "Without spin–orbit coupling, the gap in r²SCAN+rVV10 of a halide of Tl or Pb is typically about 10% too narrow.", "With spin–orbit coupling a gap in r²SCAN+rVV10 is usually too narrow, so it needn't be nearer the real one than the gap without."], "values": {"mean_charges_e": {"Cs": 0.85, "Na": 0.89, "Tl": 0.72, "Cl": -0.79}, "mean_basin_volumes_Å3": {"Cs": 37.8, "Na": 10.0, "Tl": 33.8, "Cl": 34.9}}, "structure": {"cell": {"a": 8.044, "b": 13.74, "c": 7.644, "beta": 109.89}, "sites": [["Cs", "4g", 0, 0.3354, 0], ["Na", "2a", 0, 0, 0], ["Tl", "2d", 0, 0.5, 0.5], ["Tl", "4h", 0, 0.1689, 0.5], ["Cl", "4i", 0.2061, 0, 0.7339], ["Cl", "8j", 0.2201, 0.142, 0.2386]], "relaxed_in": "r²SCAN+rVV10", "starting_structure": "a calculated one from the Alexandria database"}, "ground_state": {"method": "r²SCAN+rVV10", "program": "our DFT code", "energy_above_hull_meV_per_atom": 58, "magnetic_order": "none"}, "run_times": {"this_property": ["Our DFT code, r²SCAN+rVV10 single point with Bader charges (12 atoms, 96 k-points): 12 s on 16 vCPUs (Intel Xeon)."]}}